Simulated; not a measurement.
{"formula": "Ca3SiO5", "space_group": "R3m", "property": "point defect", "of": {"defect": "Gd on Ca's site", "site": ["Ca", "9b", 0.1505, 0.8495, 0]}, "method": {"name": "HSE06 supercell at one k-point, with the atoms held where r²SCAN left them after a search in PBEsol, and corrected for its size, with the 4f electrons of Gd held in the core, as many as Gd³⁺ has", "program": "VASP 6.6.1, with our DFT code for the band gap and the permittivities, and pydefect 0.10.1 for the correction", "known_error": "This sort of defect wasn't checked systematically, but donors' levels deeper than 0.1 eV were 0.3 eV from measured ones on average, and anion vacancies' 0.5 eV; any level at which the 4f shell of Gd gains or loses an electron is missing, and so is any charge that needs one."}, "notes": ["Only the nearest neighbours are listed, so longer bonds may be left out.", "The remaining notes are on the crystal's structure and ground state.", "The gap in r²SCAN is typically 20 to 30% too narrow, by our tests."], "caution": "Some of these results are doubtful; see the notes after them.", "structure": {"cell": {"a": 7.118, "c": 25.142}, "sites": [["Ca", "9b", 0.1505, 0.8495, 0], ["Ca", "9b", 0.1663, 0.8337, 0.7769], ["Ca", "9b", 0.1828, 0.8172, 0.5547], ["Si", "3a", 0, 0, 0.2239], ["Si", "3a", 0, 0, 0.4379], ["Si", "3a", 0, 0, 0.6587], ["O", "3a", 0, 0, 0.059], ["O", "3a", 0, 0, 0.1595], ["O", "3a", 0, 0, 0.3721], ["O", "3a", 0, 0, 0.5928], ["O", "3a", 0, 0, 0.8294], ["O", "3a", 0, 0, 0.945], ["O", "9b", 0.1239, 0.8761, 0.6815], ["O", "9b", 0.125, 0.875, 0.4599], ["O", "9b", 0.208, 0.792, 0.9109]], "relaxed_in": "r²SCAN", "starting_structure": "a calculated one from the Materials Project"}, "values": {"host_band_gap_eV": 4.82, "stable_charges": [1, 0], "further_charges_may_be_stable": true, "transition_levels": [{"charges": "+1/0", "above_valence_band_eV": null, "below_conduction_band_eV": null}]}, "ground_state": {"method": "r²SCAN", "program": "our DFT code", "energy_above_hull_meV_per_atom": 52, "magnetic_order": "none"}, "notes_on_the_results": {"notes": ["The perfect crystal gains by a distortion that a defect or a carrier set off in another calculation, so it is probably unstable at 0 K, and these numbers are for the undistorted form.", "Charges from +1 to −1 were calculated, in a supercell of 108 atoms whose images lie 11.7 Å apart. There, at one mean-value k-point, away from Γ, VASP relaxed eleven defect structures with PBEsol, and then, with r²SCAN, the best at each charge that the defect held. A relaxation stops, often at its first step in the second functional, once it is predicted to gain under 4 meV more in the first or 8 meV in the second, and that gain is counted. One that runs out of steps may have up to 50 meV left. The size correction (after Kumagai and Oba) uses a static permittivity of 8.9 to 10.8 by axis. Of three sites it is on the one that is lowest at a charge of +1, by 0.09 and 0.11 eV in PBEsol. Its other charges were started only there, and on another site its levels may differ.", "VASP then ran HSE06 on two of the defect's structures and on the perfect cell, with the atoms held. Those are the states that were stable in r²SCAN or might become so, and the hybrid hasn't tested any other charge. The valence-band top is the perfect cell's highest level, moved by r²SCAN's step from its k-point to the true top, and the gap of 4.8 eV is HSE06's by our DFT code.", "As the Fermi level rises through the gap, the defect's charge goes from +1 to 0. (+1/0) isn't settled: at a charge of 0, the study in r²SCAN, with self-interaction taken out, traps its electron, and the hybrid binds it less than that study does, and by under 0.6 eV if at all, on a structure from that study. It isn't known whether the defect can turn negative.", "Counting from the valence-band top, the study from r²SCAN's energies, in the same gap, has (+1/0) at 4.26 eV. That study's energy at a charge of 0 isn't plain r²SCAN's, whose self-interaction tends to spread a carrier. The trapped electron's energy is taken from its orbital, as calculated in the same structure without that carrier. Not all of that study's levels are settled.", "At a charge of +1, it has 6 O at 2.25 to 2.40 Å, where Ca had 6 O at 2.31 to 2.46 Å.", "With self-interaction taken out, the study in r²SCAN traps an electron 0.56 eV from the conduction-band bottom, at a charge of 0. Methods can differ by half an eV or more on such a carrier, even on one structure.", "The 4f electrons of Gd are held in the core, so any band edge, level or trapping that they would bring is left out. At a charge of −1 the extra electrons spread widely from each of the search's usual starting structures that settled in PBEsol, whose conduction band lies too low. So four distorted starting structures were relaxed again at a k-point where that band lies 0.40 eV higher. The lowest structure that kept those electrons localised was relaxed in r²SCAN at the usual k-point, and kept them there too.", "These further numbers aren't settled. A state at a charge of 0 isn't counted, since a carrier is bound less than in r²SCAN with its self-interaction taken out. If it is counted, then by HSE06's own states, at +1 and 0, (+1/0) lies 0.08 eV below the conduction-band bottom.", "No starting structure put a second electron into the first one's distortion, so a state with two may lie lower than any here, which would deepen its level or add one.", "HSE06 often makes so wide a gap too narrow, by a few tenths of an eV or, in the widest, by over 2 eV, so levels may lie further from one edge or both than is given, and one just inside the true gap may be missed.", "The remaining notes are on the crystal's structure and ground state.", "Another structure of this formula, one from the Materials Project in space group P-1, lies 36 meV per atom below the crystal."]}, "run_times": {"this_property": ["Our DFT code, r²SCAN single point (27 atoms, 25 k-points): 12 s on 4 vCPUs (AMD EPYC).", "Our DFT code, HSE06 single point (27 atoms, 16 k-points): 40 s on 16 vCPUs (AMD EPYC).", "Our DFT code, r²SCAN single point with band energies (27 atoms, 4×4×4 k-mesh, bands at 4 k-points): 22 s on 4 vCPUs (AMD EPYC).", "Our DFT code, r²SCAN DFPT Γ-point phonons, permittivity and Born charges with their ground state (27 atoms, 25 k-points, further k-points of its own for the field's response): 68 s on 16 vCPUs (AMD EPYC).", "pydefect, finite-size charge corrections, 19 runs: 2 to 6 s each on 4 vCPUs, summing to 57 s.", "Its runs, timed or not, include those on the perfect crystal, and the semilocal search for the defect's structures."]}}